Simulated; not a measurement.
{"formula": "Sb2S3", "space_group": "R-3m", "property": "effective masses", "method": {"name": "r²SCAN+rVV10 without spin–orbit coupling or phonons, as the bare bands' conductivity masses, averaged over each edge's carriers at 300 K", "program": "The DFT code and BoltzTraP2 26.3.1", "known_error": "In our tests against HSE06 with spin–orbit coupling, r²SCAN's mean masses were 8% off for the electrons of 12 semiconductors and 13% off for the holes of nine, which were mostly too light."}, "notes": ["A carrier's mass is the harmonic mean over directions.", "The distance to the next band is the least at one k-point, among the states within 0.1 eV of the edge.", "Spin–orbit coupling on its heavy atoms can change the masses markedly.", "The remaining notes are on the crystal's structure and ground state.", "Without spin–orbit coupling, a narrow gap in r²SCAN+rVV10 of a compound of Sb, Te, Hg or Tl can be too wide as well as too narrow."], "caution": "The crystal's structure or ground state is in some doubt; see the notes after the results.", "structure": {"cell": {"a": 3.891, "c": 27.869}, "sites": [["Sb", "6c", 0, 0, 0.3983], ["S", "3a", 0, 0, 0], ["S", "6c", 0, 0, 0.2172]], "relaxed_in": "r²SCAN+rVV10", "starting_structure": "a calculated one from the Alexandria database"}, "values": {"electron_mass_mₑ": 0.25, "electron_masses_by_direction_mₑ": {"in the ab plane": 0.18, "along c": 1.8}, "electron_density_of_states_mass_mₑ": 0.34, "effective_density_of_conduction_states_at_300_K_per_cm3": 4.9e+18, "conduction_bottom_at": "Γ", "distance_to_the_next_conduction_band_eV": 0.81, "hole_mass_mₑ": 0.58, "hole_masses_by_direction_mₑ": {"in the ab plane": 0.59, "along c": 0.55}, "hole_density_of_states_mass_mₑ": 0.77, "effective_density_of_valence_states_at_300_K_per_cm3": 1.7e+19, "valence_top_at": "Γ", "distance_to_the_next_valence_band_eV": 1.25}, "ground_state": {"method": "r²SCAN+rVV10", "program": "dft", "energy_above_hull_meV_per_atom": 76, "magnetic_order": "none"}, "notes_on_the_results": {"notes": ["The remaining notes are on the crystal's structure and ground state.", "The crystal lies 76 meV per atom above another structure of this formula, one from the Materials Project in space group Pnma, whose strongest bonds, judged by their lengths, form chains."]}, "run_times": {"this_property": ["r²SCAN+rVV10 single point with band energies, 2 runs (5 atoms, 242 k-points): 6 s (bands at 60 k-points) and 8 s (bands at 139 k-points) on 4 vCPUs (AMD EPYC).", "r²SCAN+rVV10 single point with band energies, 4 runs (5 atoms, 242 k-points): from 6 s to 8 s (both of those: bands at 320 k-points) on 16 vCPUs (AMD EPYC), summing to 28 s.", "BoltzTraP2, band interpolation and Boltzmann transport (5 atoms, 2 bands, 704 irreducible k-points): 36 s on 4 vCPUs (Intel Xeon).", "Together these used 11 vCPU-minutes."]}}